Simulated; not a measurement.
{"formula": "AgMgIrCl6", "space_group": "P-31c", "property": "orbital make-up of the electronic states", "method": {"name": "r²SCAN, with Löwdin's projections of the states", "program": "our DFT code", "known_error": "In our tests on 61 crystals, our DFT code and VASP agreed within 0.05 eV on a centre and 1 point on a share nine times in ten, but another choice of orbitals often changes a share by 10 to 60% of itself, and typically moves a centre by 0.1 eV, or by 0.3 for an early metal's d and 0.7 for a metal's p."}, "notes": ["Our DFT code projects the states on free atoms' orbitals, made orthogonal by Löwdin's method, and our own script averages over energy, so counts and shares are approximate.", "A shell's centre is the mean energy of the middle 80% of its filled states, over all its element's atoms, and its marks are the means around their 10% and 90% points. Its count includes its share of the bonds, so a formally empty shell has one too.", "Energies are from the valence-band top, and states are counted down to −12 eV, or −17 for Cl 3p. A shell may have gaps between its marks, so its centre is a mean and needn't be a level. Weight in a distant band can pull a mark far out, and the centre too.", "The shares of the highest filled and the lowest empty state are means over any states that are degenerate with them. Those within 0.3 eV can differ, since a flatter band nearby can outweigh that state.", "The rest of the states lies in shells that aren't named, such as most elements' outer s, or in no orbital, as between the atoms. Most metals' empty p shells aren't projected on, so their neighbours' counts and shares take in part of that weight.", "These states are calculated without spin–orbit coupling, which would split Ir 5d.", "The remaining notes are on the crystal's structure and ground state.", "r²SCAN puts Cu's and Ag's filled d levels too high, so such a compound's gap is typically 1 to 2 eV too narrow, and can close.", "With spin–orbit coupling a gap in r²SCAN is usually too narrow, so it needn't be nearer the real one than the gap without."], "structure": {"cell": {"a": 6.242, "c": 11.9}, "sites": [["Ag", "2b", 0, 0, 0], ["Mg", "2c", "1/3", "2/3", 0.25], ["Ir", "2d", "2/3", "1/3", 0.25], ["Cl", "12i", 0.0168, 0.3659, 0.6355]], "relaxed_in": "r²SCAN", "starting_structure": "a calculated one from the Alexandria database"}, "values": {"filled_shells": {"Ag 4d": {"electrons_per_atom": 9.9, "centre_eV": -2.16, "lower_mark_eV": -3.7, "upper_mark_eV": -1.1}, "Ir 5d": {"electrons_per_atom": 7.4, "centre_eV": -2.24, "lower_mark_eV": -5.3, "upper_mark_eV": -0.2}, "Cl 3p": {"electrons_per_atom": 5.5, "centre_eV": -3.4, "lower_mark_eV": -5.4, "upper_mark_eV": -1.3}}, "shares_within_0.3_eV_of_the_valence_band_top_percent": {"Ir 5d": 54, "Cl 3p": 36, "Ag 4d": 7, "the rest": 2}, "shares_within_0.3_eV_of_the_conduction_band_bottom_percent": {"Ir 5d": 51, "Cl 3p": 35, "the rest": 14}, "shares_of_the_highest_filled_state_percent": {"Ir 5d": 51, "Cl 3p": 38, "Ag 4d": 10, "the rest": 1}, "shares_of_the_lowest_empty_state_percent": {"Ir 5d": 50, "Cl 3p": 30, "the rest": 20}}, "ground_state": {"method": "r²SCAN", "program": "our DFT code", "energy_above_hull_meV_per_atom": 15, "magnetic_order": "none"}, "run_times": {"this_property": ["Our DFT code, r²SCAN single point with density of states (18 atoms, 75 k-points, 500-point k-mesh for the density of states): 28 s on 16 vCPUs (Intel Xeon)."]}}